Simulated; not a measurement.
{"material": "Pna2₁ ZnGeN₂(010) on Pnma GeSe(001)", "family": "junctions of semiconductors and insulators", "design": {"substrate": "GeSe", "film": "ZnGeN2", "fit": 1}, "method": "One abrupt interface between two stoichiometric slabs in vacuum, at 0 K, with the film strained to the substrate. Indices are on the axes of each space group's standard setting. Each crystal was relaxed beforehand in r²SCAN+rVV10 in VASP. The learned potential PET-MAD ranked its faces and endings, and with D3 chose the arrangement, and but for magnetic metals and some other magnets set the film's thinning and inner displacements and each slab's far face, which DFT holds as they are. r²SCAN+rVV10 in our DFT code (PAW, 480 eV, dipole correction) relaxed up to 6 Å on each side of the interface, and the same atoms of each slab alone, for up to three pairs of endings. The values are those of the pair with the highest work of separation less the cost of its two cuts, which is the potential's less what the bare slabs gain in DFT. Band edges are those of the unstrained bulk crystals in HSE06, plus any spin–orbit shift from r²SCAN in VASP, lined up by the atoms' potentials in each slab's middle, and followed to the interface along any field there.", "check_against_measurements": {"summary": "The valence offsets were compared with published measurements on 103 pairs, whatever face was measured, and the conduction offsets on 40, many of them derived from measured gaps. They were 0.91 and 0.93 eV off (root mean square). Half of the valence offsets were within 0.38 eV, but 19 missed by over 1 eV, and the worst by 3.9 eV. Sorted afterwards, those with a face that is said to be made neutral by a partly filled plane, or with a warning of a field, did no better than predicting no change, and those with a gap of over 6 eV were about 1.2 eV off. The work and the dipole are unchecked. About a fifth of the library was added after this comparison: most of its magnets, ordered alloys and semimetals, every crystal of over 24 atoms, and those with Pr, Nd or a noble gas.", "properties": {"valence offset": {"bar": "missed, with a mean error in a change of 0.92 eV, against a bar of 0.35 and 1.76 for predicting no change", "least_change_taken_as_resolved": "0.95 eV"}, "conduction offset": {"bar": "missed, with a mean error in a change of 0.70 eV, against a bar of 0.35 and 1.42 for predicting no change", "least_change_taken_as_resolved": "0.95 eV"}}}, "warnings": ["Nothing tests how far the two crystals would react in time, or whether this interface could be grown. Other faces, endings or oxygen contents can give very different values."], "caution": "Some of these results are doubtful; see the notes after them.", "substrate": {"formula": "GeSe", "space_group": "Pnma", "lattice_lengths_A": [10.904, 3.785, 4.571], "face": "(001)", "cells_in_the_ending": 1, "outer_planes_before_relaxing": "Ge, Se₂ at 1.8 Å, Ge at 2.3 Å", "on_the_relaxed_bare_face": "each element's outermost atom lies at a depth of 0.0 Å for Ge and 1.3 Å for Se", "hse06_gap_eV": 1.33, "r2scan_rvv10_gap_without_spin_orbit_coupling_eV": 1.04, "spin_orbit_coupling_included": true, "bare_ionisation_energy_eV": 4.86, "bare_electron_affinity_eV": 3.53}, "film": {"formula": "ZnGeN2", "space_group": "Pna2_1", "lattice_lengths_A": [5.439, 6.42, 5.182], "face": "(010)", "cells_in_the_ending": 1, "outer_planes_before_relaxing": "ZnGeN₂, ZnGeN₂ at 1.7 Å", "on_the_relaxed_bare_face": "each element's outermost atom lies at a depth of 0.0 Å for N, 0.3 Å for Zn and 0.4 Å for Ge", "note": "The lattice lengths are the unstrained crystal's, and the bare levels the strained film's.", "hse06_gap_eV": 3.26, "r2scan_rvv10_gap_without_spin_orbit_coupling_eV": 2.27, "spin_orbit_coupling_included": true, "bare_ionisation_energy_eV": 6.89, "bare_electron_affinity_eV": 3.63}, "fit": "3 cells of ZnGeN₂(010) on 2 of GeSe(001), with [101] along [010], in 82.6 Å² and 224 atoms; the film is strained by +2.0% and −4.3% in the plane and +1.2% along its normal", "values": {"valence_offset_eV": -1.56, "conduction_offset_eV": 0.37, "work_of_separation_J_per_m2": 0.75, "shortest_distance_across_A": 1.88, "interface_dipole_eV": 0.48, "alignment": "straddling (type I), with the lower conduction edge in GeSe and the higher valence edge in GeSe"}, "standard_errors": {"work_of_separation_J_per_m2": 0.03, "valence_offset_eV": 0.17, "conduction_offset_eV": 0.17, "interface_dipole_eV": 0.14, "shortest_distance_across_A": 0.05}, "definitions": {"valence_offset_eV": "The film's valence edge less the substrate's.", "conduction_offset_eV": "The film's conduction edge less the substrate's.", "work_of_separation_J_per_m2": "The energy to part the interface into two relaxed slabs, with the film still strained.", "shortest_distance_across_A": "The shortest distance between an atom of the substrate and one of the film.", "interface_dipole_eV": "How far joining raises the film's levels against the substrate's, from where a common vacuum level puts them.", "standard_errors": "Rough allowances for tied endings, a field in a slab, charge in r²SCAN's bands or a semimetal's gap on the k-mesh. They aren't statistical, and leave out the method's own error."}, "search": ["the learned potential PET-MAD, with D3's dispersion, relaxed 32 placings of 2 pairs of endings, and has a work of separation of 0.72 J/m² for this one", "GeSe ends, before relaxing and in one cell of its face, in Ge, Se₂ at 1.8 Å, Ge at 2.3 Å", "ZnGeN₂ ends, before relaxing and in one cell of its face, in ZnGeN₂, ZnGeN₂ at 1.7 Å"], "other_endings": ["in the same DFT with ZnGeN₂ ending in another arrangement of the same planes, which ranks 0.02 J/m² behind: valence offset −1.90 eV, conduction offset +0.03 eV, dipole +0.20 eV and work of separation 0.69 J/m², with a bare ionisation energy of 6.96 eV for ZnGeN₂ and N–Ge nearest across (its joined cell's furthest atom, of Ge, moved 1.09 Å)", "another pair of endings ties with the first, in this ranking or in the potential's alone, so its values could have come first"], "bonding": "shortest distance across 1.88 Å (N–Ge, the film's atom first); contacts within 1.17 times their covalent radii and 0.7 Å of both atoms' shortest: N–Ge 2.4 per nm² at 1.88–1.96 Å, Ge–Ge 2.4 per nm² at 2.47–2.56 Å, Zn–Se 1.2 per nm² at 2.60 Å", "structure": {"cell_A": [[-7.571, 0.0, 0.0], [-3.785, -10.904, 0.0], [0.0, 0.0, 56.0]], "symbols": "Ge Se Se Ge Ge Se Se Ge Ge Se Se Ge Ge Se Se Ge Ge Se Se Ge Ge Se Se Ge Ge Se Se Ge Ge Se Se Ge Ge Se Se Ge Ge Se Se Ge Ge Se Se Ge Ge Se Se Ge Ge Se Se Ge Ge Se Se Ge Ge Se Se Ge Ge Se Se Ge Ge Se Se Ge Ge Se Se Ge Ge Se Se Ge Ge Se Se Ge N Zn Ge N N Ge Zn N N Zn Ge N N Ge Zn N N Zn Ge N N Ge Zn N N Zn Ge N N Ge Zn N N Zn Ge N N Ge Zn N N Zn Ge N N Ge Zn N N Zn Ge N N Ge Zn N N Zn Ge N N Ge Zn N N Zn Ge N N Ge Zn N N Zn Ge N N Ge Zn N N Zn Ge N N Ge Zn N N Zn Ge N N Ge Zn N N Zn Ge N N Ge Zn N N Zn Ge N N Ge Zn N N Zn Ge N N Ge Zn N N Zn Ge N N Ge Zn N N Zn Ge N N Ge Zn N N Zn Ge N N Ge Zn N", "substrate_atoms": 80, "positions_from_the_learned_potential_A": [[-4.73, -10.39, 6.53], [-6.62, -9.37, 7.89], [-4.73, -1.71, 7.81], [-6.63, -6.8, 8.36], [-6.63, -1.33, 9.49], [-4.73, -7.1, 10.03], [-6.62, -3.82, 10.11], [-4.73, -9.61, 10.68], [-4.73, -4.09, 11.8], [-6.62, -9.29, 12.36], [-4.73, -1.61, 12.47], [-6.62, -6.8, 12.95], [-6.62, -1.34, 14.17], [-4.73, -7.06, 14.65], [-6.62, -3.84, 14.75], [-4.73, -9.56, 15.23], [-4.73, -4.11, 16.45], [-6.62, -9.29, 16.93], [-4.73, -1.61, 17.04], [-6.62, -6.8, 17.52], [-6.62, -1.34, 18.74], [-4.73, -7.06, 19.22], [-6.62, -3.84, 19.32], [-4.73, -9.56, 19.8], [-4.73, -4.11, 21.03], [-6.62, -9.29, 21.51], [-4.73, -1.61, 21.61], [-6.62, -6.8, 22.09], [-6.62, -1.34, 23.31], [-4.73, -7.06, 23.79], [-6.61, -3.83, 23.95], [-4.69, -9.58, 24.38], [-4.65, -4.1, 25.57], [-6.58, -9.29, 26.07], [-4.73, -1.57, 26.17], [-6.77, -6.32, 26.94], [-6.61, -1.47, 27.86], [-4.74, -7.07, 28.5], [-6.47, -4.04, 28.23], [-3.85, -5.47, 30.06], [-8.52, -10.39, 6.53], [-10.41, -9.37, 7.89], [-0.95, -1.71, 7.81], [-2.84, -6.8, 8.36], [-2.84, -1.33, 9.49], [-8.52, -7.1, 10.03], [-2.84, -3.82, 10.11], [-8.52, -9.61, 10.68], [-8.52, -4.09, 11.8], [-10.41, -9.29, 12.36], [-0.95, -1.61, 12.47], [-2.84, -6.8, 12.95], [-2.84, -1.34, 14.17], [-8.52, -7.06, 14.65], [-2.84, -3.84, 14.75], [-8.52, -9.56, 15.23], [-8.52, -4.11, 16.45], [-10.41, -9.29, 16.93], [-0.95, -1.61, 17.04], [-2.84, -6.8, 17.52], [-2.84, -1.34, 18.74], [-8.52, -7.06, 19.22], [-2.84, -3.84, 19.32], [-8.52, -9.56, 19.8], [-8.52, -4.11, 21.03], [-10.41, -9.29, 21.51], [-0.95, -1.61, 21.61], [-2.84, -6.8, 22.09], [-2.84, -1.34, 23.31], [-8.52, -7.06, 23.79], [-2.82, -3.83, 23.83], [-8.56, -9.56, 24.43], [-8.56, -4.06, 25.59], [-10.45, -9.27, 26.15], [-0.93, -1.57, 26.14], [-2.78, -6.78, 26.74], [-2.82, -0.52, 27.52], [-8.56, -7.18, 28.37], [-2.64, -3.54, 29.19], [-8.0, -3.94, 30.12], [-7.02, -10.34, 49.47], [-7.61, -8.55, 49.15], [-4.62, -0.4, 49.07], [-10.12, -10.76, 49.22], [-4.45, -1.71, 47.8], [-2.78, -2.47, 47.69], [-5.95, -10.34, 47.77], [-1.36, -1.25, 47.59], [-10.37, -10.79, 46.16], [-4.7, -0.64, 46.02], [-7.88, -1.23, 46.06], [-7.02, -10.13, 45.98], [-1.35, -1.04, 44.54], [-5.99, -3.05, 44.44], [-2.81, -2.48, 44.45], [-4.69, -1.72, 44.34], [-7.05, -10.34, 42.92], [-7.86, -8.5, 42.81], [-4.67, -0.67, 42.83], [-10.12, -10.78, 42.72], [-4.44, -1.69, 41.29], [-2.78, -2.49, 41.19], [-5.97, -10.32, 41.2], [-1.37, -1.26, 41.1], [-10.37, -10.81, 39.67], [-4.7, -0.66, 39.56], [-7.89, -1.24, 39.58], [-7.03, -10.13, 39.47], [-1.35, -1.04, 38.04], [-5.99, -3.05, 37.94], [-2.81, -2.48, 37.95], [-4.69, -1.72, 37.85], [-7.05, -10.34, 36.42], [-7.86, -8.51, 36.32], [-4.67, -0.67, 36.32], [-10.12, -10.78, 36.23], [-4.44, -1.67, 34.78], [-2.78, -2.47, 34.69], [-5.98, -10.31, 34.72], [-1.37, -1.25, 34.62], [-10.4, -10.81, 33.17], [-4.76, -0.69, 32.97], [-7.89, -1.27, 33.08], [-7.1, -10.13, 32.93], [-1.4, -1.07, 31.59], [-6.02, -2.98, 31.42], [-2.98, -2.27, 31.44], [-4.82, -1.7, 31.29], [-7.02, -3.07, 49.47], [-7.61, -1.28, 49.15], [-8.41, -4.03, 49.07], [-2.55, -3.49, 49.22], [-8.24, -5.34, 47.8], [-6.56, -6.1, 47.69], [-5.95, -3.07, 47.77], [-5.15, -4.89, 47.59], [-2.8, -3.52, 46.16], [-8.49, -4.28, 46.02], [-4.09, -4.87, 46.06], [-7.02, -2.86, 45.98], [-5.14, -4.68, 44.54], [-9.78, -6.69, 44.44], [-6.59, -6.12, 44.45], [-8.48, -5.35, 44.34], [-7.05, -3.08, 42.92], [-7.86, -1.23, 42.81], [-8.46, -4.3, 42.83], [-2.55, -3.51, 42.72], [-8.23, -5.32, 41.29], [-6.56, -6.12, 41.19], [-5.97, -3.05, 41.2], [-5.16, -4.89, 41.1], [-2.8, -3.54, 39.67], [-8.48, -4.3, 39.56], [-4.1, -4.87, 39.58], [-7.03, -2.86, 39.47], [-5.14, -4.68, 38.04], [-9.78, -6.69, 37.94], [-6.59, -6.12, 37.95], [-8.48, -5.35, 37.85], [-7.05, -3.08, 36.42], [-7.86, -1.23, 36.32], [-8.46, -4.3, 36.34], [-2.55, -3.5, 36.21], [-8.22, -5.33, 34.82], [-6.56, -6.13, 34.73], [-5.94, -3.03, 34.73], [-5.16, -4.89, 34.58], [-2.79, -3.51, 33.14], [-8.49, -4.27, 33.12], [-4.04, -4.87, 33.11], [-7.02, -2.9, 33.03], [-5.05, -4.79, 31.46], [-9.69, -6.6, 31.41], [-6.54, -6.07, 31.69], [-8.29, -5.33, 31.35], [-3.23, -6.71, 49.47], [-3.83, -4.91, 49.15], [-4.62, -7.67, 49.07], [-6.33, -7.12, 49.22], [-4.45, -8.98, 47.8], [-10.35, -9.74, 47.69], [-9.73, -6.7, 47.77], [-8.93, -8.52, 47.59], [-6.59, -7.16, 46.16], [-4.7, -7.91, 46.02], [-7.88, -8.5, 46.06], [-3.24, -6.5, 45.98], [-8.92, -8.31, 44.54], [-5.99, -10.32, 44.44], [-10.38, -9.75, 44.45], [-4.69, -8.99, 44.34], [-3.27, -6.71, 42.92], [-4.07, -4.86, 42.81], [-4.67, -7.94, 42.83], [-6.33, -7.14, 42.72], [-4.44, -8.96, 41.29], [-10.35, -9.76, 41.19], [-9.75, -6.68, 41.2], [-8.94, -8.53, 41.1], [-6.58, -7.17, 39.67], [-4.7, -7.93, 39.56], [-7.89, -8.51, 39.58], [-3.25, -6.49, 39.47], [-8.92, -8.31, 38.04], [-5.99, -10.32, 37.94], [-10.38, -9.75, 37.95], [-4.69, -8.99, 37.85], [-3.27, -6.71, 36.42], [-4.07, -4.86, 36.32], [-4.66, -7.94, 36.33], [-6.33, -7.14, 36.24], [-4.44, -8.96, 34.8], [-10.35, -9.77, 34.7], [-9.73, -6.71, 34.74], [-8.94, -8.55, 34.61], [-6.57, -7.21, 33.23], [-4.65, -7.89, 33.07], [-7.93, -8.5, 33.05], [-3.16, -6.47, 33.01], [-8.95, -8.26, 31.54], [-5.72, -10.27, 31.73], [-10.43, -9.51, 31.61], [-4.68, -8.92, 31.36]], "relaxed_positions_A": [[-4.73, -10.39, 6.53], [-6.62, -9.37, 7.89], [-4.73, -1.71, 7.81], [-6.63, -6.8, 8.36], [-6.63, -1.33, 9.49], [-4.73, -7.1, 10.03], [-6.62, -3.82, 10.11], [-4.73, -9.61, 10.68], [-4.73, -4.09, 11.8], [-6.62, -9.29, 12.36], [-4.73, -1.61, 12.47], [-6.62, -6.8, 12.95], [-6.62, -1.34, 14.17], [-4.73, -7.06, 14.65], [-6.62, -3.84, 14.75], [-4.73, -9.56, 15.23], [-4.73, -4.11, 16.45], [-6.62, -9.29, 16.93], [-4.73, -1.61, 17.04], [-6.62, -6.8, 17.52], [-6.62, -1.34, 18.74], [-4.73, -7.06, 19.22], [-6.62, -3.84, 19.32], [-4.73, -9.56, 19.8], [-4.73, -4.11, 21.03], [-6.62, -9.29, 21.51], [-4.73, -1.61, 21.61], [-6.62, -6.8, 22.09], [-6.62, -1.34, 23.31], [-4.73, -7.06, 23.79], [-6.61, -3.84, 23.96], [-4.68, -9.57, 24.37], [-4.65, -4.09, 25.6], [-6.57, -9.27, 26.07], [-4.74, -1.55, 26.17], [-6.76, -6.32, 26.92], [-6.62, -1.48, 27.89], [-4.75, -7.08, 28.51], [-6.47, -4.04, 28.21], [-3.85, -5.47, 30.06], [-8.52, -10.39, 6.53], [-10.41, -9.37, 7.89], [-0.95, -1.71, 7.81], [-2.84, -6.8, 8.36], [-2.84, -1.33, 9.49], [-8.52, -7.1, 10.03], [-2.84, -3.82, 10.11], [-8.52, -9.61, 10.68], [-8.52, -4.09, 11.8], [-10.41, -9.29, 12.36], [-0.95, -1.61, 12.47], [-2.84, -6.8, 12.95], [-2.84, -1.34, 14.17], [-8.52, -7.06, 14.65], [-2.84, -3.84, 14.75], [-8.52, -9.56, 15.23], [-8.52, -4.11, 16.45], [-10.41, -9.29, 16.93], [-0.95, -1.61, 17.04], [-2.84, -6.8, 17.52], [-2.84, -1.34, 18.74], [-8.52, -7.06, 19.22], [-2.84, -3.84, 19.32], [-8.52, -9.56, 19.8], [-8.52, -4.11, 21.03], [-10.41, -9.29, 21.51], [-0.95, -1.61, 21.61], [-2.84, -6.8, 22.09], [-2.84, -1.34, 23.31], [-8.52, -7.06, 23.79], [-2.82, -3.84, 23.84], [-8.56, -9.56, 24.45], [-8.56, -4.08, 25.61], [-10.45, -9.25, 26.15], [-0.92, -1.55, 26.13], [-2.77, -6.76, 26.75], [-2.82, -0.54, 27.52], [-8.54, -7.18, 28.37], [-2.66, -3.53, 29.18], [-8.0, -3.94, 30.11], [-7.02, -10.34, 49.47], [-7.61, -8.55, 49.15], [-4.62, -0.4, 49.07], [-10.12, -10.76, 49.22], [-4.45, -1.71, 47.81], [-2.77, -2.47, 47.69], [-5.95, -10.34, 47.77], [-1.36, -1.25, 47.59], [-10.37, -10.79, 46.17], [-4.7, -0.64, 46.02], [-7.88, -1.23, 46.06], [-7.02, -10.13, 45.98], [-1.35, -1.04, 44.54], [-5.99, -3.05, 44.44], [-2.81, -2.48, 44.45], [-4.69, -1.72, 44.35], [-7.05, -10.34, 42.92], [-7.86, -8.5, 42.82], [-4.67, -0.67, 42.83], [-10.12, -10.77, 42.72], [-4.44, -1.69, 41.3], [-2.78, -2.49, 41.19], [-5.96, -10.32, 41.2], [-1.37, -1.26, 41.1], [-10.37, -10.8, 39.67], [-4.7, -0.66, 39.57], [-7.89, -1.24, 39.58], [-7.03, -10.13, 39.47], [-1.35, -1.04, 38.05], [-5.99, -3.05, 37.94], [-2.81, -2.48, 37.95], [-4.69, -1.72, 37.85], [-7.05, -10.34, 36.42], [-7.86, -8.5, 36.32], [-4.67, -0.67, 36.32], [-10.12, -10.78, 36.23], [-4.44, -1.67, 34.78], [-2.78, -2.46, 34.68], [-5.98, -10.31, 34.71], [-1.37, -1.25, 34.61], [-10.4, -10.8, 33.17], [-4.76, -0.68, 32.96], [-7.88, -1.27, 33.07], [-7.1, -10.14, 32.94], [-1.4, -1.07, 31.58], [-6.01, -2.99, 31.42], [-2.97, -2.27, 31.43], [-4.81, -1.7, 31.29], [-7.02, -3.07, 49.47], [-7.61, -1.28, 49.15], [-8.41, -4.03, 49.07], [-2.55, -3.49, 49.22], [-8.24, -5.34, 47.81], [-6.56, -6.1, 47.69], [-5.95, -3.07, 47.77], [-5.15, -4.88, 47.59], [-2.8, -3.52, 46.17], [-8.49, -4.28, 46.02], [-4.09, -4.87, 46.06], [-7.02, -2.86, 45.98], [-5.14, -4.68, 44.54], [-9.78, -6.69, 44.44], [-6.59, -6.12, 44.45], [-8.48, -5.35, 44.35], [-7.05, -3.07, 42.92], [-7.86, -1.23, 42.82], [-8.45, -4.3, 42.83], [-2.55, -3.51, 42.72], [-8.22, -5.32, 41.3], [-6.56, -6.12, 41.19], [-5.96, -3.05, 41.2], [-5.16, -4.89, 41.1], [-2.8, -3.54, 39.67], [-8.48, -4.3, 39.57], [-4.1, -4.87, 39.58], [-7.03, -2.86, 39.47], [-5.14, -4.68, 38.05], [-9.78, -6.69, 37.94], [-6.59, -6.12, 37.95], [-8.48, -5.35, 37.85], [-7.05, -3.07, 36.42], [-7.86, -1.23, 36.32], [-8.46, -4.3, 36.33], [-2.55, -3.5, 36.21], [-8.22, -5.33, 34.81], [-6.56, -6.13, 34.72], [-5.94, -3.03, 34.72], [-5.16, -4.89, 34.58], [-2.79, -3.51, 33.14], [-8.49, -4.27, 33.11], [-4.04, -4.87, 33.11], [-7.02, -2.9, 33.03], [-5.06, -4.8, 31.45], [-9.69, -6.59, 31.41], [-6.55, -6.1, 31.66], [-8.3, -5.32, 31.35], [-3.23, -6.71, 49.47], [-3.83, -4.91, 49.15], [-4.62, -7.67, 49.07], [-6.33, -7.12, 49.22], [-4.45, -8.97, 47.81], [-10.34, -9.74, 47.69], [-9.73, -6.7, 47.77], [-8.93, -8.52, 47.59], [-6.58, -7.16, 46.17], [-4.7, -7.91, 46.02], [-7.88, -8.5, 46.06], [-3.24, -6.5, 45.98], [-8.92, -8.31, 44.54], [-5.99, -10.32, 44.44], [-10.38, -9.75, 44.45], [-4.69, -8.99, 44.35], [-3.26, -6.71, 42.92], [-4.07, -4.86, 42.82], [-4.67, -7.94, 42.83], [-6.33, -7.14, 42.72], [-4.44, -8.96, 41.3], [-10.35, -9.76, 41.19], [-9.75, -6.68, 41.2], [-8.94, -8.53, 41.1], [-6.58, -7.17, 39.67], [-4.7, -7.93, 39.57], [-7.89, -8.51, 39.58], [-3.24, -6.49, 39.47], [-8.92, -8.31, 38.05], [-5.99, -10.32, 37.94], [-10.38, -9.75, 37.95], [-4.69, -8.99, 37.85], [-3.26, -6.71, 36.42], [-4.07, -4.86, 36.32], [-4.66, -7.94, 36.33], [-6.33, -7.14, 36.24], [-4.45, -8.95, 34.8], [-10.36, -9.77, 34.7], [-9.73, -6.7, 34.74], [-8.94, -8.55, 34.61], [-6.58, -7.22, 33.23], [-4.65, -7.89, 33.06], [-7.93, -8.5, 33.04], [-3.16, -6.46, 33.01], [-8.95, -8.26, 31.53], [-5.73, -10.27, 31.71], [-10.43, -9.53, 31.59], [-4.68, -8.91, 31.36]], "largest_force_eV_per_A": 0.028}, "notes_on_the_results": {"warnings": ["The joined cell has rearranged, moving an atom of Ge in GeSe by 1.6 Å, and another search could end elsewhere.", "The calculated cell of GeSe differs in shape from its measured one by over 5%, so the fit and the strains may not be the real crystal's."]}, "run_times": ["structure search with the learned potential PET-MAD and D3 (224 atoms): 427 s on 16 vCPUs (Intel Xeon).", "r²SCAN+rVV10 potentials and edges of a bulk crystal in our DFT code, 2 runs (8 to 16 atoms): 7 to 10 s each on 16 vCPUs (AMD EPYC).", "HSE06 band edges of a bulk crystal in our DFT code, 2 runs (8 to 16 atoms): 10 to 16 s each on 16 vCPUs (AMD EPYC).", "r²SCAN+rVV10 relaxation of a slab in our DFT code, 5 runs (80 to 224 atoms): 80 to 585 s each on 16 vCPUs (AMD EPYC, Intel Xeon).", "r²SCAN+rVV10 single point of a slab in our DFT code, 5 runs (80 to 224 atoms): 71 to 409 s each on 16 vCPUs (AMD EPYC)."]}